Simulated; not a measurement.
{"formula": "AgScS2", "space_group": "P-3m1", "property": "point defect", "of": {"defect": "interstitial Ag"}, "method": {"name": "DD-RSH-CAM supercell at one k-point, with the atoms held where r²SCAN left them after a search in PBEsol, and corrected for its size", "program": "VASP 6.6.1, with our DFT code for the band gap and the permittivities, and pydefect 0.10.1 for the correction"}, "notes": ["Charges from +3 to −1 were calculated, in a supercell of 48 atoms whose images lie 9.8 Å apart. There, at one mean-value k-point, away from Γ, VASP relaxed nine defect structures with PBEsol, and then, with r²SCAN, the best at each charge that the defect held. A relaxation stops, often at its first step in the second functional, once it is predicted to gain under 4 meV more in the first or 8 meV in the second, and that gain is counted. One that runs out of steps may have up to 50 meV left. The size correction (after Kumagai and Oba) uses a static permittivity of 15 to 30 by axis.", "Where Ag has a partly filled d or f shell, its levels are less sure, since its structures and spins come from semilocal functionals, and a hybrid too can misplace such a shell.", "Only its likeliest places were calculated, so a lower one may have been missed. Only the nearest neighbours are listed, so longer bonds may be left out.", "A shallow level's depth isn't the hybrid's own, since the model takes its mass and permittivity from the study in r²SCAN.", "The remaining notes are on the crystal's structure and ground state.", "r²SCAN puts Cu's and Ag's filled d levels too high, so such a compound's gap is typically 0.6 to 1.1 eV too narrow, and can close."], "caution": "Some of these results are doubtful; see the notes after them.", "values": {"host_band_gap_eV": 2.21, "stable_charges": [1, 0], "transition_levels": [{"charges": "+1/0", "above_valence_band_eV": 2.2, "below_conduction_band_eV": 0.01, "kind": "shallow donor"}]}, "structure": {"cell": {"a": 3.718, "c": 6.434}, "sites": [["Ag", "1a", 0, 0, 0], ["Sc", "1b", 0, 0, 0.5], ["S", "2d", "1/3", "2/3", 0.2739]], "relaxed_in": "r²SCAN", "starting_structure": "a calculated one from the Open Quantum Materials Database"}, "ground_state": {"method": "r²SCAN", "program": "our DFT code", "energy_above_hull_meV_per_atom": 0, "magnetic_order": "none"}, "notes_on_the_results": {"notes": ["VASP then ran DD-RSH-CAM on two of the defect's structures and on the perfect cell, with the atoms held. Those are the states that were stable in r²SCAN or might become so, with any other spin that lay lowest in PBEsol but that neither of the two could hold, and the hybrid hasn't tested any other charge. The valence-band top is the perfect cell's highest level, moved by r²SCAN's step from its k-point to the true top, and the gap of 2.2 eV is DD-RSH-CAM's by our DFT code. DD-RSH-CAM's share of exact exchange falls from 100% at short range to 11% at long range, which is the inverse of the crystal's electronic permittivity, and is half way between at 0.4 Å.", "As the Fermi level rises through the gap, the defect's charge goes from +1 to 0. (+1/0) is shallow: no deeper state of its electron was found, and a hydrogen-like model with a calculated band mass of 0.57 free-electron masses binds it by roughly 0.013 eV. No negative state was found to be stable in the gap.", "Counting from the valence-band top, the study from r²SCAN's energies, in HSE06's gap of 1.9 eV, has (+1/0) shallow, about 0.013 eV from the conduction-band bottom by a hydrogen-like model.", "At a charge of +1, it has 4 S at 2.42 to 2.56 Å and 3 Ag at 2.88 to 2.92 Å, and 3 Ag atoms have moved 0.6 to 0.7 Å away from it.", "In DD-RSH-CAM some of the charge is in a band at a charge of 0, so that state is left out.", "These further numbers aren't settled. A state at a charge of 0 isn't counted, since some of the charge is in a band. If it is counted, then by DD-RSH-CAM's own states, at +1 and 0, (+1/0) lies 0.25 eV inside the conduction band. The energy of so spread an electron depends on the cell. At its one k-point, the perfect crystal's lowest empty level lies 0.56 eV above the conduction-band bottom, and the electron gains up to 0.21 eV by exchange with itself.", "Another form of this crystal is 4 meV per atom lower, so this one may be unstable to a distortion that this supercell can't hold."], "on_the_method": {"known_error": "This sort of defect wasn't checked systematically, but donors' levels deeper than 0.1 eV were 0.4 eV from measured ones on average, and anion vacancies' 0.2 eV."}}, "run_times": {"this_property": ["Our DFT code, r²SCAN DFPT permittivity and Born charges with their ground state (4 atoms, 243 k-points, further k-points of its own for the field's response): 34 s on 4 vCPUs (AMD EPYC).", "Our DFT code, RPA@r²SCAN dielectric matrix at one q-point with its ground state (4 atoms, 9 k-points, 691 empty bands, 150 eV screening cutoff): 3 s on 4 vCPUs (AMD EPYC).", "Our DFT code, DD-RSH-CAM single point (4 atoms, 243 k-points): 15 s on 16 vCPUs (Intel Xeon).", "Our DFT code, DD-RSH-CAM's screened stand-in single point with band energies (4 atoms, 243 k-points, bands at 3 k-points): 32 s on 16 vCPUs (Intel Xeon).", "Our DFT code, r²SCAN single point (4 atoms, 144 k-points): 7 s on 4 vCPUs (Intel Xeon).", "Our DFT code, HSE06 single point with band energies (4 atoms, 243 k-points, bands at 3 k-points): 30 s on 16 vCPUs (Intel Xeon).", "Our DFT code, r²SCAN single point with band energies (4 atoms, 288 k-points, bands at 4 k-points): 8 s on 4 vCPUs (Intel Xeon).", "Our DFT code, r²SCAN DFPT Γ-point phonons, permittivity and Born charges with their ground state (4 atoms, 243 k-points, further k-points of its own for the field's response): 41 s on 4 vCPUs (AMD EPYC).", "Our DFT code, r²SCAN DFPT Γ-point phonons with their ground state (4 atoms, 972 k-points): 13 s on 16 vCPUs (AMD EPYC).", "pydefect, finite-size charge corrections, 10 runs: 2 to 3 s each on 4 vCPUs, summing to 22 s.", "Its runs, timed or not, include those on the perfect crystal, and the semilocal search for the defect's structures."]}}